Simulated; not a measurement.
{"formula": "Sr11Os4O24", "space_group": "I4_1/a", "property": "relaxed structure and formation energy", "method": {"name": "r²SCAN", "program": "dft", "known_error": "On oxides and halides in our tests, it missed measured formation enthalpies by 0.07 eV per atom and volumes by 1% on average. Its competing phases and elements may have used any of our builds. Put on one zero, their energies agreed within 0.13 meV per atom in nine of ten, but about one magnetic run in fifty ended in another state."}, "notes": ["A learned potential took the relaxation's first steps, and DFT finished it. No distortion of lower symmetry was looked for, except any that an order of spins or orbitals brings, so the crystal may be unstable against one.", "The values with spin–orbit coupling rest on a further run, with no atom moved and the spins started along c. All the others leave it out.", "The hull is built from a list of measured and predicted phases of these elements, in the same method. Most of those were relaxed by a learned potential and then loosely by DFT, which in a few left the potential's cell as it was.", "In our tests the cohesive energies of 22 transition metals missed by 0.4 eV per atom on average, and a compound carries its elements' errors in proportion.", "A label such as Sr1 counts that element's sites, in the structure's order.", "The formation energy is relative to fcc Sr (ferromagnetic in r²SCAN, unlike the real metal; the moments lower that metal by about 8 meV per Sr atom), hcp Os and O₂ molecules.", "Our list of phases has no other structure of this formula, so none was compared.", "The magnetic orders were compared without spin–orbit coupling, which is strong on Os, and can change which is lowest.", "r²SCAN can choose the wrong magnetic order, or give one to a crystal that really has none."], "caution": "Some of these results are doubtful; see the notes after them.", "values": {"formation_energy_eV_per_atom": -2.4, "energy_above_hull_meV_per_atom": 0, "cohesive_energy_eV_per_atom": 5.49, "band_gap_eV": 0.23, "gap_is_direct": false, "least_direct_gap_eV": 0.25, "density_g_per_cm3": 6.39, "volume_Å3_per_atom": 14.05, "magnetic_order": "antiferromagnetic", "kind_of_order_is_decided_in_this_method": false, "net_moment_μB_per_formula_unit": 0.0, "formation_energy_with_spin_orbit_eV_per_atom": -2.405, "band_gap_with_spin_orbit_eV": 0.18, "dimensions_of_bonding": 3, "is_polar": false, "nearest_neighbours_Å": {"Os–O": 1.85, "Sr–O": 2.37}, "neighbours": {"Sr1": "12 O (4 at 2.65, 4 at 2.93 and 4 at 3.12 Å) [SrO₁₂ cuboctahedron]", "Sr2": "8 O at 2.58 to 2.72 Å [2 more O at 3.21 Å]", "Sr3": "8 O at 2.37 to 2.89 Å", "Sr4": "9 O at 2.49 to 2.93 Å", "Os1": "6 O (2 at 1.89, 2 at 1.91 and 2 at 2.00 Å) [OsO₆ octahedron]", "Os2": "6 O (2 at 1.85 and 4 at 1.90 Å) [OsO₆ octahedron, angles 87 to 93°]", "O1 and O4": "1 Os at 1.90 to 1.91 Å and 4 Sr at 2.49 to 2.89 Å", "O2 and O3": "1 Os at 1.85 to 1.90 Å and 3 Sr at 2.37 to 2.66 Å", "O5": "1 Os at 1.89 Å and 5 Sr at 2.45 to 2.93 Å", "O6": "1 Os at 2.00 Å and 5 Sr (4 at 2.58 to 2.67 and 1 at 3.12 Å)"}, "shortest_distances_of_other_pairs_Å": {"Sr–Os": 3.26, "Sr–Sr": 3.48}, "lowest_mixture_of_other_formulas": [{"formula": "Sr3OsO6", "space_group": "P-1", "share_of_atoms": 0.769, "formation_energy_eV_per_atom": -2.449, "structure_is_by_analogy": true}, {"formula": "Sr2OsO6", "space_group": "P-3", "share_of_atoms": 0.231, "formation_energy_eV_per_atom": -2.091, "structure_is_by_analogy": true}], "energy_above_that_mixture_meV_per_atom": -34}, "measured": ["Measured at an unlisted temperature, in space group C2/c: a = 16.735 Å, b = 16.058 Å, c = 11.703 Å and β = 134.34° (Tomaszewska and Müller-Buschbaum, Zeitschrift für anorganische und allgemeine Chemie, 1993; COD 2002657). The relaxed volume is 2.6% smaller. The relaxed crystal is more symmetric than the measured one: its cell's shape differs by strains of up to 1.5%, and its atoms are displaced by up to 0.07 Å.", "Measured on Sr11Os4O24 (C2/c): volume 14.42 Å³/atom (diffraction)."], "structure": {"origin_choice": 2, "cell": {"a": 11.692, "c": 16.028}, "sites": [["Sr", "4a", 0, 0.25, 0.125], ["Sr", "8e", 0, 0.25, 0.3617], ["Sr", "16f", 0.0239, 0.0366, 0.719], ["Sr", "16f", 0.2049, 0.0127, 0.1373], ["Os", "8c", 0, 0, 0], ["Os", "8d", 0, 0, 0.5], ["O", "16f", 0.013, 0.4758, 0.1175], ["O", "16f", 0.0758, 0.4221, 0.5841], ["O", "16f", 0.0966, 0.1267, 0.476], ["O", "16f", 0.1044, 0.4374, 0.4213], ["O", "16f", 0.1148, 0.1131, 0.9972], ["O", "16f", 0.1214, 0.3828, 0.9814]], "relaxed_in": "r²SCAN", "before_relaxation": {"source": "a calculated one from the Materials Project", "space_group": "I4_1/a", "origin_choice": 2, "cell": {"a": 11.798, "c": 16.313}, "sites": [["Sr", "4a", 0, 0.25, 0.125], ["Sr", "8e", 0, 0.25, 0.3623], ["Sr", "16f", 0.0233, 0.0385, 0.7162], ["Sr", "16f", 0.2047, 0.0132, 0.1372], ["Os", "8c", 0, 0, 0], ["Os", "8d", 0, 0, 0.5], ["O", "16f", 0.0119, 0.473, 0.117], ["O", "16f", 0.079, 0.4222, 0.585], ["O", "16f", 0.0953, 0.1278, 0.4759], ["O", "16f", 0.1055, 0.4384, 0.4222], ["O", "16f", 0.1166, 0.1123, 0.9954], ["O", "16f", 0.1206, 0.3834, 0.9804]]}}, "notes_on_the_results": {"notes": ["Through its 8 to 12 O, each Sr shares faces with 3 to 10 Sr and 0 to 4 Os, edges with 0 to 6 Sr and 0 to 4 Os, and corners with 4 to 8 Sr and 0 to 4 Os. Through its 6 O, Os1 shares faces with 6 Sr, edges with 2 Sr, and corners with 6 Sr. Through its 6 O, Os2 shares edges with 8 Sr, and corners with 4 Sr.", "The relaxed crystal is itself among the listed phases, one from the Materials Project, and the Materials Project or the COD lists a sample in its space group.", "The magnetic order is undecided, since the lowest states are too close to rank with confidence.", "The band gap is indirect, from the zone-boundary point k = (0.5, 0, 0.5) to Γ. The least direct gap lies at Γ. Here k is in the reciprocal axes of the conventional cell.", "Spin–orbit coupling changes the gap by at most a third, and on average narrows the direct gaps by under a third of the least one, so the bands are taken not to be inverted by it. Its band edges weren't searched for again with spin–orbit coupling, so its gap with that may be too wide.", "Without a U, the gap in r²SCAN of a compound with moments on an open d shell can be several times too narrow."]}, "run_times": {"relaxation_and_ground_state": ["The learned potential PET-MAD, first guess at the structure, which DFT may not use (78 atoms): 16 s on 4 vCPUs (AMD EPYC).", "r²SCAN single point, 45 runs: from 18 s (78 atoms, 16 k-points, light settings) to 5.1 min (78 atoms, 4×4×4 k-mesh, spin-polarised) on 16 vCPUs (Intel Xeon), summing to 61 min.", "r²SCAN relaxation, 3 runs (78 atoms, spin-polarised): from 62 s (16 k-points, 5 steps) to 7.7 min (4×4×4 k-mesh, 7 steps) on 16 vCPUs (Intel Xeon), summing to 10 min.", "r²SCAN single point with band energies, 3 runs (78 atoms, spin-polarised): from 2.4 min (16 k-points, bands at 15 k-points) to 9.3 min (4×4×4 k-mesh, bands at 119 k-points) on 16 vCPUs (Intel Xeon), summing to 20 min.", "r²SCAN+SOC single point with band energies (78 atoms, 16 k-points, bands at 15 k-points): 7.3 min on 16 vCPUs (Intel Xeon).", "Together these used 26 vCPU-hours."]}}